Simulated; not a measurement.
{"formula": "MoSeS", "space_group": "P-6m2", "property": "Seebeck coefficient against doping and temperature", "of": {"carriers": "electrons"}, "method": {"name": "Boltzmann equation at a constant relaxation time, on r²SCAN's bands with spin–orbit coupling and without rVV10", "program": "The DFT code and BoltzTraP2 26.3.1", "known_error": "In our tests on 18 doped crystals with gaps under 1 eV in r²SCAN, it missed 76 measured coefficients by 24 μV/K in the median, and nine in ten by under 100. Our checks add no k-points between the lines that a note describes, so a value can occasionally be off by several times what they show, above all where many bands cross near an edge, as in a supercell."}, "notes": ["Each mass is that of one parabolic band with as many electrons and the same conductivity or Seebeck coefficient. Those are of the electrons alone, and count the undoped crystal's own among them.", "While one sign of carrier conducts, the coefficient depends on how the relaxation time changes with energy, and not on its length. The second set of values has scattering in proportion to the density of states, which in doped crystals missed measurements by more, nearly always falling short, and sometimes had the wrong sign.", "The highest power factor is sought among the dopings of 10¹⁷ to 10²¹ per cm³ that give the coefficient the carriers' own sign, and leave the Fermi level within 0.5 eV of the gap.", "Doping only moves the Fermi level in the static crystal's bands, which is crude at 10²¹ per cm³. Phonon drag and polarons are left out, and whether the crystal can be so doped or so heated isn't calculated."], "caution": "Some of these results are doubtful; see the notes after them.", "values": {"net_doping_per_cm3": [1e+18, 1e+19, 1e+20, 1e+21], "seebeck_coefficient_microvolt_per_K": {"300 K": [-534, -336, -141, -23], "600 K": [-552, -397, -200, -58], "900 K": [-139, -371, -244, -90]}, "seebeck_coefficient_with_scattering_by_density_of_states_microvolt_per_K": {"300 K": [-527, -329, -133, 6], "600 K": [-527, -382, -184, -1], "900 K": [-161, -351, -212, -20]}, "seebeck_coefficient_by_axis_microvolt_per_K": {"a": {"300 K": [-534, -336, -141, -22], "600 K": [-560, -396, -200, -52], "900 K": [-186, -379, -241, -81]}, "c": {"300 K": [-608, -420, null, -381], "600 K": [667, -803, -766, -323], "900 K": [471, 113, -595, -296]}}, "conductivity_over_relaxation_time_1e18_per_ohm_m_s": {"300 K": [0.044, 0.44, 4.3, 28], "600 K": [0.043, 0.4, 3.9, 28], "900 K": [0.2, 0.42, 3.5, 26]}, "conductivity_over_relaxation_time_by_axis_1e18_per_ohm_m_s": {"a": {"300 K": [0.066, 0.66, 6.4, 42], "600 K": [0.064, 0.6, 5.9, 41], "900 K": [0.28, 0.61, 5.2, 37]}, "c": {"300 K": [1.4e-06, 1.4e-05, null, 0.43], "600 K": [0.00088, 0.00088, 0.011, 2.1], "900 K": [0.043, 0.021, 0.086, 3.4]}}, "undoped_seebeck_coefficient_microvolt_per_K": {"300 K": -201, "600 K": -101, "900 K": -68}, "undoped_seebeck_coefficient_with_scattering_by_density_of_states_microvolt_per_K": {"300 K": 282, "600 K": -33, "900 K": -100}, "undoped_seebeck_coefficient_by_axis_microvolt_per_K": {"a": {"300 K": -383, "600 K": -186, "900 K": -119}, "c": {"300 K": 1235, "600 K": 706, "900 K": 480}}, "undoped_conductivity_over_relaxation_time_1e18_per_ohm_m_s": {"300 K": 1.1e-05, "600 K": 0.014, "900 K": 0.19}, "undoped_conductivity_over_relaxation_time_by_axis_1e18_per_ohm_m_s": {"a": {"300 K": 1.5e-05, "600 K": 0.019, "900 K": 0.27}, "c": {"300 K": 3.8e-06, "600 K": 0.0041, "900 K": 0.05}}, "undoped_carriers_of_each_sign_per_cm3": {"300 K": 150000000000000.0, "600 K": 2e+17, "900 K": 3.1e+18}, "fermi_level_above_the_conduction_band_bottom_eV": {"300 K": [-0.11, -0.05, 0.03, 0.29], "600 K": [-0.25, -0.14, 0.0, 0.28], "900 K": [-0.32, -0.24, -0.05, 0.24]}, "conductivity_mass_in_electron_masses": {"300 K": [0.64, 0.64, 0.66, 0.99], "600 K": [0.7, 0.7, 0.72, 1.0], "900 K": [0.78, 0.78, 0.8, 1.1]}, "seebeck_mass_in_electron_masses": {"300 K": [1.4, 1.4, 1.2, 0.78], "600 K": [1.1, 1.1, 1.0, 0.99], "900 K": [1.0, 1.0, 1.0, 1.1]}, "highest_power_factor_over_relaxation_time_1e10_W_per_m_K2_s": {"300 K": 8.7, "600 K": 16, "900 K": 24}, "doping_at_that_power_factor_per_cm3": {"300 K": 7e+19, "600 K": 1e+20, "900 K": 3e+20}, "seebeck_coefficient_at_that_power_factor_microvolt_per_K": {"300 K": -172, "600 K": -172, "900 K": -164}, "gap_of_these_bands_eV": 0.64}, "structure": {"cell": {"a": 3.237, "c": 12.766}, "sites": [["Mo", "1a", 0, 0, 0], ["Mo", "1d", "1/3", "2/3", 0.5], ["Se", "2g", 0, 0, 0.3683], ["S", "2h", "1/3", "2/3", 0.1204]], "relaxed_in": "r²SCAN+rVV10", "starting_structure": "a calculated one from the Alexandria database"}, "ground_state": {"method": "r²SCAN+rVV10", "program": "dft", "energy_above_hull_meV_per_atom": 13, "magnetic_order": "none"}, "notes_on_the_results": {"notes": ["The undoped crystal's own electrons and holes change the coefficient by 10 μV/K or more up to 10¹⁸ per cm³ at 600 K and up to 10¹⁹ at 900 K, and the second set's often at heavier doping and lower temperature too. Those values hang on the gap, and on giving electrons and holes the same relaxation time. r²SCAN usually makes a gap too narrow. HSE06 gives these bands a gap of 0.97 eV.", "The bands have a gap of 0.64 eV, against a gap of 0.65 eV without spin–orbit coupling.", "The sums count the calculated bands' states within 1.2 eV of the band edges, with BoltzTraP2's limit on the Fermi function's argument (fd._FD_XMAX) set to 60. For the second set, our script finds the mean squared velocity at each energy in bins of 0.005 meV, on up to eight randomly shifted k-meshes.", "BoltzTraP2 interpolated the bands from 238 k-points that symmetry leaves distinct, and misses further points near the edges by about 1 meV. The crystal's lattice planes lie up to 12.8 Å apart, so each k-point near a band edge was put on a line of 12 across the zone, at right angles to those planes. As a check, the sums were repeated with lines of half as many, and with a Fourier series that is smoother from one line to the next, each time with other random shifts. That changes the given tables of Seebeck coefficients and conductivities by 5% or less, with a coefficient's size taken as at least 86 μV/K and at most 500. Any that it changes by over 5%, or doesn't give, is null, as is an axis's coefficient wherever its conductivity is. So is any mass or power factor that rests on one, or itself changes by over 10%, or whose best doping isn't settled.", "The undoped values hang on the gap, and the coefficient above all on the assumption that electrons and holes have the same relaxation time. At 300 K the two sets disagree even in its sign, so the bands alone don't settle it. At 300 K they hold only for a perfect crystal, since a real one's defects can outnumber so few carriers.", "The values without an axis are for grains of all orientations side by side. It can conduct under 5% as well along c as it does at best, so the coefficient there is of little use, and a few carriers of the other sign can set it.", "The remaining notes are on the crystal's structure and ground state.", "At its size, the gap in r²SCAN+rVV10 is typically 20 to 40% too narrow, by our tests, and can be under half the real one."]}, "run_times": {"this_property": ["r²SCAN single point, 2 runs (6 atoms): 5 s (98 k-points) and 7 s (432 k-points) on 4 vCPUs (AMD EPYC).", "r²SCAN single point with band energies, 2 runs (6 atoms, 300 k-points): 6 s (bands at 13 k-points) and 13 s (bands at 124 k-points) on 4 vCPUs (AMD EPYC).", "r²SCAN+SOC single point with band energies, 2 runs (6 atoms, 243 k-points): 13 s (bands at 38 k-points) and 14 s (bands at 68 k-points) on 16 vCPUs (AMD EPYC).", "r²SCAN+SOC single point with band energies, 2 runs (6 atoms, 243 k-points): 23 s (bands at 20 k-points) and 2.2 min (bands at 150 k-points) on 4 vCPUs.", "BoltzTraP2, band interpolation and Boltzmann transport, 3 runs (6 atoms, 12 bands): from 33 s (160 irreducible k-points) to 35 s (238 irreducible k-points) on 4 vCPUs (AMD EPYC), summing to 1.7 min.", "Together these used 26 vCPU-minutes."]}}